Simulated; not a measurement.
{"formula": "GeTaF7", "space_group": "P2_1", "property": "electronic permittivity and Born charges", "method": {"name": "HSE06 perturbation theory, with the ions held, on the structure from r²SCAN+rVV10", "program": "dft", "known_error": "In our tests of HSE06 on 19 crystals without moments, the electronic permittivity was typically 2% from the measured one, and at worst 35% too low."}, "notes": ["The indices and the reflectance, at normal incidence, hold well below the gap and above the vibrations, and the polarisability is by Clausius and Mossotti's relation. A single permittivity is a mean over directions, and the single index and the reflectance follow from the mean electronic permittivity. The principal indices are listed lowest first, and the birefringence is their spread.", "Tensors have x along a and y in the plane of a and b, and a Born tensor is that of the atom at its site's listed position, with a row for each direction of the field. An element's sites are numbered in the structure's order.", "The structure's stability wasn't tested in HSE06.", "The values leave out spin–orbit coupling.", "The remaining notes are on the crystal's structure and ground state.", "The gap of a halide in r²SCAN+rVV10 is typically 25 to 35% too narrow, by our tests."], "caution": "The crystal's structure or ground state is in some doubt; see the notes after the results.", "values": {"electronic_permittivity": 2.67, "refractive_index": 1.63, "principal_refractive_indices": [1.615, 1.625, 1.658], "birefringence": 0.043, "reflectance_below_the_gap": 0.058, "electronic_polarisability_Å3_per_formula_unit": 10.0, "electronic_permittivity_tensor": [[2.65, 0, 0.03], [0, 2.61, 0], [0.03, 0, 2.74]], "born_charges_e": [{"site": "Ge", "mean": 3.1, "tensor": [[3.13, 0.05, 0.05], [0.03, 2.85, -0.01], [0.11, -0.08, 3.31]]}, {"site": "Ta", "mean": 5.56, "tensor": [[5.58, -0.09, 0.22], [0.22, 5.27, -0.05], [0.11, -0.23, 5.84]]}, {"site": "F1", "mean": -1.13, "tensor": [[-1.59, -0.02, 0.69], [-0.04, -0.54, -0.03], [0.73, 0, -1.27]]}, {"site": "F2", "mean": -1.31, "tensor": [[-1.34, 0.42, -0.77], [0.42, -1.23, 0.31], [-0.72, 0.28, -1.37]]}, {"site": "F3", "mean": -1.39, "tensor": [[-1.0, -0.78, -0.28], [-0.93, -2.47, -0.29], [-0.21, -0.19, -0.69]]}, {"site": "F4", "mean": -1.07, "tensor": [[-1.15, -0.67, 0], [-0.63, -1.42, -0.02], [-0.04, -0.07, -0.65]]}, {"site": "F5", "mean": -1.0, "tensor": [[-0.94, 0.55, 0], [0.6, -1.41, -0.02], [-0.04, 0.01, -0.65]]}, {"site": "F6", "mean": -1.39, "tensor": [[-1.16, 0.05, -1.08], [0.12, -0.51, 0.24], [-1.2, 0.16, -2.51]]}, {"site": "F7", "mean": -1.36, "tensor": [[-1.53, 0.13, 1.16], [0.29, -0.54, -0.28], [1.25, -0.15, -2.01]]}]}, "structure": {"cell": {"a": 4.871, "b": 7.359, "c": 6.556, "beta": 93.13}, "sites": [["Ge", "2a", 0.0981, 0, 0.1735], ["Ta", "2a", 0.4568, 0.4606, 0.2991], ["F", "2a", 0.1553, 0.4478, 0.4634], ["F", "2a", 0.1969, 0.6088, 0.137], ["F", "2a", 0.2188, 0.2554, 0.1529], ["F", "2a", 0.306, 0.7593, 0.6815], ["F", "2a", 0.3282, 0.1691, 0.6996], ["F", "2a", 0.3783, 0.9759, 0.403], ["F", "2a", 0.3959, 0.9479, -0.0052]], "relaxed_in": "r²SCAN+rVV10", "starting_structure": "a guess, made by putting other elements into another crystal's structure, and relaxing or resizing it with learned potentials"}, "ground_state": {"method": "r²SCAN+rVV10", "program": "dft", "energy_above_hull_meV_per_atom": 0, "magnetic_order": "none"}, "notes_on_the_results": {"notes": ["Light that passes straight through the layers has indices of 1.615 and 1.654, which differ by 0.039.", "The remaining notes are on the crystal's structure and ground state.", "In a separate calculation of its elastic constants at 0 K, a strain lowered the structure's energy, so it came out mechanically unstable. These values are for it undistorted."]}, "run_times": {"this_property": ["HSE06 single point (18 atoms, 12 k-points): 12 s on 16 vCPUs (AMD EPYC).", "HSE06 DFPT permittivity and Born charges with their ground state (18 atoms, 12 k-points, further k-points of its own for the field's response): 69 s on 16 vCPUs (AMD EPYC).", "Together these used 22 vCPU-minutes."]}}